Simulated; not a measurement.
{"formula": "K3BAs2", "space_group": "C2/c", "property": "point defect", "of": {"defect": "Fe on K's site", "site": ["K", "8f", 0.2025, 0.4467, 0.982]}, "method": {"name": "HSE06 supercell at one k-point, with the atoms held where r²SCAN+rVV10 left them after a search in PBEsol, and corrected for its size", "program": "VASP 6.6.1, with our DFT code for the band gap and the permittivities, and pydefect 0.10.1 for the correction", "known_error": "Twelve levels of V to Ni in five semiconductors, none an oxide or halide, lay 0.2 eV too near the valence band on average and up to 0.75."}, "notes": ["Charges from +3 to −1 were calculated, in a supercell of 48 atoms whose images lie 10.5 Å apart. There, at one mean-value k-point, away from Γ, VASP relaxed 35 defect structures with PBEsol, and then, with r²SCAN+rVV10, the best at each charge that the defect held. A relaxation stops, often at its first step in the second functional, once it is predicted to gain under 4 meV more in the first or 8 meV in the second, and that gain is counted. One that runs out of steps may have up to 50 meV left. The size correction (after Kumagai and Oba) uses a static permittivity of 6.6 to 11.4 by axis. Of two sites it is on the one that is lowest at a charge of +1, by 1.26 eV in PBEsol. Its other charges were started only there, and on another site its levels may differ.", "VASP then ran HSE06 on four of the defect's structures and on the perfect cell, with the atoms held. Those are the states that were stable in r²SCAN or might become so, with any other spin that lay lowest in PBEsol but that neither of the two could hold, and the hybrid hasn't tested any other charge. The valence-band top is the perfect cell's highest level, moved by r²SCAN's step from its k-point to the true top, and the gap of 2.1 eV is HSE06's by our DFT code.", "Only the nearest neighbours are listed, so longer bonds may be left out.", "The remaining notes are on the crystal's structure and ground state.", "The gap in r²SCAN+rVV10 is typically 20 to 30% too narrow, by our tests."], "caution": "Some of these results are doubtful; see the notes after them.", "structure": {"cell": {"a": 9.483, "b": 8.987, "c": 9.194, "beta": 111.88}, "sites": [["K", "4e", 0, 0.1475, 0.25], ["K", "8f", 0.2025, 0.4467, 0.982], ["B", "4e", 0, 0.7838, 0.25], ["As", "8f", 0.1324, 0.2214, 0.6424]], "relaxed_in": "r²SCAN+rVV10", "starting_structure": "a calculated one from the Materials Project"}, "values": {"host_band_gap_eV": 2.1, "stable_charges": [1, 0, -1], "transition_levels": [{"charges": "+1/0", "above_valence_band_eV": 0.72, "below_conduction_band_eV": 1.38}, {"charges": "0/-1", "above_valence_band_eV": 2.08, "below_conduction_band_eV": 0.03}]}, "ground_state": {"method": "r²SCAN+rVV10", "program": "our DFT code", "energy_above_hull_meV_per_atom": 0, "magnetic_order": "none"}, "notes_on_the_results": {"notes": ["As the Fermi level rises through the gap, the defect's charge goes from +1 to 0, then −1. (+1/0) lies 0.72 eV above the valence-band top and 1.38 eV below the conduction-band bottom. (0/−1) lies 2.08 eV above the valence-band top and 0.03 eV below the conduction-band bottom.", "Counting from the valence-band top, the study from r²SCAN+rVV10's energies, in the same gap, has (+1/0) at 0.41 eV; (0/−1) at 1.81 eV.", "At a charge of +1, with four unpaired electrons and 94% of the atoms' spin on one Fe, it has 2 B at 2.20 to 3.20 Å, 4 As at 2.50 to 2.92 Å and 3 K at 3.56 to 4.28 Å, where K had 2 B at 3.08 to 3.32 Å, 5 As at 3.34 to 3.58 Å and 4 K at 3.48 to 4.21 Å (of which 1 K is now 4.11 Å away and 1 As is now 4.66 Å away), and lies 0.9 Å off the site, and one As atom has moved 1.6 Å towards the defect's site. At a charge of 0, with three unpaired electrons and 95% of the atoms' spin on one Fe, it has 2 B at 2.21 to 2.37 Å, 3 As at 2.44 to 2.85 Å and 3 K at 3.34 to 4.08 Å, where K had 2 B at 3.08 to 3.32 Å, 5 As at 3.34 to 3.58 Å and 4 K at 3.48 to 4.21 Å (of which 1 K is now 3.92 Å away and 2 As are now 3.81 to 4.73 Å away), and lies 0.9 Å off the site, and one As atom has moved 1.6 Å towards the defect's site. At a charge of −1, with two unpaired electrons and 86% of the atoms' spin on one Fe, it has 1 B at 1.96 Å, 3 As at 2.55 Å and 2 K at 3.58 to 3.61 Å, where K had 2 B at 3.08 to 3.32 Å, 5 As at 3.34 to 3.58 Å and 4 K at 3.48 to 4.21 Å (of which 2 K are now 3.72 to 4.64 Å away, 1 B is now 4.81 Å away and 2 As are now 4.84 to 5.40 Å away), and lies 1.6 Å off the site, and one K atom has moved 1.2 Å towards the defect's site.", "At a charge of +3 at least one starting structure didn't settle, or rearranged the whole cell, and is left out. Where Fe has a partly filled d or f shell, its levels are less sure, since its structures and spins come from semilocal functionals, and a hybrid too can misplace such a shell.", "The level (0/−1) lies so near the conduction-band bottom that the charge −1 may not be stable."]}, "run_times": {"this_property": ["Our DFT code, r²SCAN single point, 2 runs (12 atoms): 8 s (32 k-points) and 21 s (128 k-points) on 4 vCPUs (AMD EPYC).", "Our DFT code, r²SCAN single point with band energies (12 atoms, 32 k-points, bands at 72 k-points): 10 s on 16 vCPUs (AMD EPYC).", "Our DFT code, r²SCAN single point with band energies, 2 runs (12 atoms, 32 k-points): 11 s (bands at 15 k-points) and 15 s (bands at 21 k-points) on 4 vCPUs (AMD EPYC).", "Our DFT code, HSE06 single point with band energies (12 atoms, 45 k-points, bands at 4 k-points): 2.8 min on 16 vCPUs (AMD EPYC).", "Our DFT code, r²SCAN single point with band energies (12 atoms, 75 k-points, bands at 4 k-points): 11 s on 4 vCPUs (AMD EPYC).", "Our DFT code, r²SCAN DFPT Γ-point phonons, permittivity and Born charges with their ground state (12 atoms, 45 k-points, further k-points of its own for the field's response): 36 s on 16 vCPUs (AMD EPYC).", "pydefect, finite-size charge corrections, 39 runs: 2 to 4 s each on 4 vCPUs, summing to 93 s.", "Its runs, timed or not, include those on the perfect crystal, and the semilocal search for the defect's structures."]}}